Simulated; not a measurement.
{"series": "Ions by the loss of X from Zr(NH2)2X, in the gas", "what_changes": "the ligand X", "about": "These values are gathered from the members' own records, and the series may have further members that aren't given here. A pair of members is compared in the methods that have both. The methods disagree on it if two put it in opposite orders, each by more than any stated margin, and it's otherwise too close to tell if one is within that margin. Signs are counted likewise. A percentage is null where the mean size is within the margin. Agreement between methods doesn't show that they're right.", "quantities": [{"quantity": "the threshold at 0 K of dissociative attachment, with the electron on what is lost, in eV", "methods_and_checks": ["A threshold is the least energy that an electron has to bring for the parts at rest, with no barrier or resonance calculated, and a negative one means that the step gives out energy. Single points in PySCF, in a triple-zeta basis with diffuse functions (quadruple zeta for CCSD(T)), on ωB97X-D3(BJ) structures, with a shared spin–orbit shift and, unless the value is vertical, zero-point energy. A member may never have been made. Each ion has the lowest form that any start reached. Other isomers weren't searched for, and may lie lower. Thresholds of attachment aren't checked against measurements."], "members": [{"member": "e⁻ + ZrCp(NH2)2 → Zr(NH2)2 + Cp⁻ (X = Cp)", "note": "The methods disagree on the spin of Zr(NH2)2: the triplet is lower in PBE0-D3(BJ) and r²SCAN-D4, by up to 0.05 eV. The relaxed Zr(NH2)2 is taken as the singlet in every method. In ωB97M-V, Zr(NH2)2 is a mixture of spins (⟨S²⟩ is 0.58, against 0.00 for a pure singlet), and no energy is corrected for that.", "ωB97M-V": 2.82, "PBE0-D3(BJ)": 2.8, "r²SCAN-D4": 2.74, "B2GP-PLYP-D3(BJ)": 2.95, "CCSD(T)": 2.88}, {"member": "e⁻ + ZrCl(NH2)2 → Zr(NH2)2 + Cl⁻ (X = Cl)", "note": "The methods disagree on the spin of Zr(NH2)2: the triplet is lower in PBE0-D3(BJ) and r²SCAN-D4, by up to 0.05 eV. The relaxed Zr(NH2)2 is taken as the singlet in every method. In ωB97M-V, Zr(NH2)2 is a mixture of spins (⟨S²⟩ is 0.58, against 0.00 for a pure singlet), and no energy is corrected for that.", "ωB97M-V": 1.89, "PBE0-D3(BJ)": 1.96, "r²SCAN-D4": 1.98, "B2GP-PLYP-D3(BJ)": 2.04, "CCSD(T)": 1.95}, {"member": "e⁻ + Zr(NH2)3 → Zr(NH2)2 + NH2⁻ (X = NH2, amido)", "note": "The methods disagree on the spin of Zr(NH2)2: the triplet is lower in PBE0-D3(BJ) and r²SCAN-D4, by up to 0.05 eV. The relaxed Zr(NH2)2 is taken as the singlet in every method. In ωB97M-V, Zr(NH2)2 is a mixture of spins (⟨S²⟩ is 0.58, against 0.00 for a pure singlet), and no energy is corrected for that.", "ωB97M-V": 3.81, "PBE0-D3(BJ)": 3.9, "r²SCAN-D4": 3.87, "B2GP-PLYP-D3(BJ)": 3.91, "CCSD(T)": 3.8}, {"member": "e⁻ + Zr(NH2)2(NMe2) → Zr(NH2)2 + NMe2⁻ (X = NMe2, dimethylamido)", "note": "The methods disagree on the spin of Zr(NH2)2: the triplet is lower in PBE0-D3(BJ) and r²SCAN-D4, by up to 0.05 eV. The relaxed Zr(NH2)2 is taken as the singlet in every method. In ωB97M-V, Zr(NH2)2 is a mixture of spins (⟨S²⟩ is 0.58, against 0.00 for a pure singlet), and no energy is corrected for that.", "ωB97M-V": 3.49, "PBE0-D3(BJ)": 3.55, "r²SCAN-D4": 3.49, "B2GP-PLYP-D3(BJ)": 3.69, "CCSD(T)": 3.6}], "agreement": {"margin": 0.05, "all methods": {"on_each_member's_sign": {"agree": 4, "disagree": 0}, "on_each_pair's_order": {"agree": 6, "disagree": 0}}, "PBE0-D3(BJ) against ωB97M-V": {"on_each_member's_sign": {"agree": 4, "disagree": 0}, "on_each_pair's_order": {"agree": 6, "disagree": 0}, "mean_difference": 0.05, "mean_absolute_difference_as_percent_of_the_mean_size": 2.0, "mean_absolute_difference_in_changes_between_members_as_percent_of_their_mean_size": 5.3}, "r²SCAN-D4 against ωB97M-V": {"on_each_member's_sign": {"agree": 4, "disagree": 0}, "on_each_pair's_order": {"agree": 6, "disagree": 0}, "mean_difference": 0.0175, "mean_absolute_difference_as_percent_of_the_mean_size": 1.9, "mean_absolute_difference_in_changes_between_members_as_percent_of_their_mean_size": 8.9}, "B2GP-PLYP-D3(BJ) against ωB97M-V": {"on_each_member's_sign": {"agree": 4, "disagree": 0}, "on_each_pair's_order": {"agree": 6, "disagree": 0}, "mean_difference": 0.145, "mean_absolute_difference_as_percent_of_the_mean_size": 4.8, "mean_absolute_difference_in_changes_between_members_as_percent_of_their_mean_size": 5.0}, "CCSD(T) against ωB97M-V": {"on_each_member's_sign": {"agree": 4, "disagree": 0}, "on_each_pair's_order": {"agree": 6, "disagree": 0}, "mean_difference": 0.055, "mean_absolute_difference_as_percent_of_the_mean_size": 2.0, "mean_absolute_difference_in_changes_between_members_as_percent_of_their_mean_size": 5.6}}}, {"quantity": "the threshold at 0 K of dissociative ionisation, in eV", "methods_and_checks": ["A threshold is the least energy that an electron has to bring for the parts at rest, with no barrier or resonance calculated, and a negative one means that the step gives out energy. Single points in PySCF, in a triple-zeta basis with diffuse functions (quadruple zeta for CCSD(T)), on ωB97X-D3(BJ) structures, with a shared spin–orbit shift and, unless the value is vertical, zero-point energy. A member may never have been made. Each ion has the lowest form that any start reached. Other isomers weren't searched for, and may lie lower. The check that follows covers only the members that are marked as within it. On 16 measured thresholds of dissociative ionisation (of halomethanes, three hydrides and three carbonyls), ωB97M-V is off by a mean of 0.25 eV (2.1%), which passes the limit of 3% that was set beforehand, as do its trends."], "members": [{"member": "e⁻ + ZrCp(NH2)2 → Zr(NH2)2⁺ + Cp + 2 e⁻ (X = Cp)", "ωB97M-V": 10.58, "PBE0-D3(BJ)": 10.46, "r²SCAN-D4": 10.34, "B2GP-PLYP-D3(BJ)": 10.7, "CCSD(T)": 10.74}, {"member": "e⁻ + ZrCl(NH2)2 → Zr(NH2)2⁺ + Cl + 2 e⁻ (X = Cl)", "ωB97M-V": 11.45, "PBE0-D3(BJ)": 11.4, "r²SCAN-D4": 11.47, "B2GP-PLYP-D3(BJ)": 11.47, "CCSD(T)": 11.51}, {"member": "e⁻ + Zr(NH2)3 → Zr(NH2)2⁺ + NH2 + 2 e⁻ (X = NH2, amido)", "ωB97M-V": 10.46, "PBE0-D3(BJ)": 10.37, "r²SCAN-D4": 10.32, "B2GP-PLYP-D3(BJ)": 10.47, "CCSD(T)": 10.57}, {"member": "e⁻ + Zr(NH2)2(NMe2) → Zr(NH2)2⁺ + NMe2 + 2 e⁻ (X = NMe2, dimethylamido)", "ωB97M-V": 9.93, "PBE0-D3(BJ)": 9.87, "r²SCAN-D4": 9.81, "B2GP-PLYP-D3(BJ)": 10.06, "CCSD(T)": 10.16}], "agreement": {"margin": 0.05, "all methods": {"on_each_member's_sign": {"agree": 4, "disagree": 0}, "on_each_pair's_order": {"agree": 5, "disagree": 0, "too_close_to_tell": 1}}, "PBE0-D3(BJ) against ωB97M-V": {"on_each_member's_sign": {"agree": 4, "disagree": 0}, "on_each_pair's_order": {"agree": 6, "disagree": 0}, "mean_difference": -0.08, "mean_absolute_difference_as_percent_of_the_mean_size": 0.8, "mean_absolute_difference_in_changes_between_members_as_percent_of_their_mean_size": 5.1}, "r²SCAN-D4 against ωB97M-V": {"on_each_member's_sign": {"agree": 4, "disagree": 0}, "on_each_pair's_order": {"agree": 5, "disagree": 0, "too_close_to_tell": 1}, "mean_difference": -0.12, "mean_absolute_difference_as_percent_of_the_mean_size": 1.2, "mean_absolute_difference_in_changes_between_members_as_percent_of_their_mean_size": 17.1}, "B2GP-PLYP-D3(BJ) against ωB97M-V": {"on_each_member's_sign": {"agree": 4, "disagree": 0}, "on_each_pair's_order": {"agree": 6, "disagree": 0}, "mean_difference": 0.07, "mean_absolute_difference_as_percent_of_the_mean_size": 0.7, "mean_absolute_difference_in_changes_between_members_as_percent_of_their_mean_size": 9.8}, "CCSD(T) against ωB97M-V": {"on_each_member's_sign": {"agree": 4, "disagree": 0}, "on_each_pair's_order": {"agree": 6, "disagree": 0}, "mean_difference": 0.14, "mean_absolute_difference_as_percent_of_the_mean_size": 1.3, "mean_absolute_difference_in_changes_between_members_as_percent_of_their_mean_size": 12.0}}}, {"quantity": "the threshold at 0 K of dissociative attachment, with the electron on what remains, in eV", "methods_and_checks": ["A threshold is the least energy that an electron has to bring for the parts at rest, with no barrier or resonance calculated, and a negative one means that the step gives out energy. Single points in PySCF, in a triple-zeta basis with diffuse functions (quadruple zeta for CCSD(T)), on ωB97X-D3(BJ) structures, with a shared spin–orbit shift and, unless the value is vertical, zero-point energy. A member may never have been made. Each ion has the lowest form that any start reached. Other isomers weren't searched for, and may lie lower. Thresholds of attachment aren't checked against measurements."], "members": [{"member": "e⁻ + ZrCp(NH2)2 → Zr(NH2)2⁻ + Cp (X = Cp)", "note": "In the reference determinant of B2GP-PLYP-D3(BJ), Zr(NH2)2⁻ is a mixture of spins (⟨S²⟩ is 0.95, against 0.75 for a pure doublet), which makes B2GP-PLYP-D3(BJ) less sure.", "ωB97M-V": 4.11, "PBE0-D3(BJ)": 4.08, "r²SCAN-D4": 4.02, "B2GP-PLYP-D3(BJ)": 4.28, "CCSD(T)": 4.07}, {"member": "e⁻ + ZrCl(NH2)2 → Zr(NH2)2⁻ + Cl (X = Cl)", "note": "In the reference determinant of B2GP-PLYP-D3(BJ), Zr(NH2)2⁻ is a mixture of spins (⟨S²⟩ is 0.95, against 0.75 for a pure doublet), which makes B2GP-PLYP-D3(BJ) less sure.", "ωB97M-V": 4.99, "PBE0-D3(BJ)": 5.03, "r²SCAN-D4": 5.14, "B2GP-PLYP-D3(BJ)": 5.05, "CCSD(T)": 4.85}, {"member": "e⁻ + Zr(NH2)3 → Zr(NH2)2⁻ + NH2 (X = NH2, amido)", "note": "In the reference determinant of B2GP-PLYP-D3(BJ), Zr(NH2)2⁻ is a mixture of spins (⟨S²⟩ is 0.95, against 0.75 for a pure doublet), which makes B2GP-PLYP-D3(BJ) less sure.", "ωB97M-V": 4.0, "PBE0-D3(BJ)": 3.99, "r²SCAN-D4": 4.0, "B2GP-PLYP-D3(BJ)": 4.05, "CCSD(T)": 3.9}, {"member": "e⁻ + Zr(NH2)2(NMe2) → Zr(NH2)2⁻ + NMe2 (X = NMe2, dimethylamido)", "note": "In the reference determinant of B2GP-PLYP-D3(BJ), Zr(NH2)2⁻ is a mixture of spins (⟨S²⟩ is 0.95, against 0.75 for a pure doublet), which makes B2GP-PLYP-D3(BJ) less sure.", "ωB97M-V": 3.46, "PBE0-D3(BJ)": 3.5, "r²SCAN-D4": 3.48, "B2GP-PLYP-D3(BJ)": 3.64, "CCSD(T)": 3.49}], "agreement": {"margin": 0.05, "all methods": {"on_each_member's_sign": {"agree": 4, "disagree": 0}, "on_each_pair's_order": {"agree": 5, "disagree": 0, "too_close_to_tell": 1}}, "PBE0-D3(BJ) against ωB97M-V": {"on_each_member's_sign": {"agree": 4, "disagree": 0}, "on_each_pair's_order": {"agree": 6, "disagree": 0}, "mean_difference": 0.01, "mean_absolute_difference_as_percent_of_the_mean_size": 0.7, "mean_absolute_difference_in_changes_between_members_as_percent_of_their_mean_size": 5.5}, "r²SCAN-D4 against ωB97M-V": {"on_each_member's_sign": {"agree": 4, "disagree": 0}, "on_each_pair's_order": {"agree": 5, "disagree": 0, "too_close_to_tell": 1}, "mean_difference": 0.02, "mean_absolute_difference_as_percent_of_the_mean_size": 1.6, "mean_absolute_difference_in_changes_between_members_as_percent_of_their_mean_size": 15.7}, "B2GP-PLYP-D3(BJ) against ωB97M-V": {"on_each_member's_sign": {"agree": 4, "disagree": 0}, "on_each_pair's_order": {"agree": 6, "disagree": 0}, "mean_difference": 0.115, "mean_absolute_difference_as_percent_of_the_mean_size": 2.8, "mean_absolute_difference_in_changes_between_members_as_percent_of_their_mean_size": 10.6}, "CCSD(T) against ωB97M-V": {"on_each_member's_sign": {"agree": 4, "disagree": 0}, "on_each_pair's_order": {"agree": 6, "disagree": 0}, "mean_difference": -0.0625, "mean_absolute_difference_as_percent_of_the_mean_size": 1.9, "mean_absolute_difference_in_changes_between_members_as_percent_of_their_mean_size": 12.1}}}]}